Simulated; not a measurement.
{"formula": "Ag2CuSiS4", "space_group": "I-4", "property": "plasma frequency and Fermi velocity", "method": {"name": "r²SCAN", "program": "The DFT code and BoltzTraP2 26.3.1", "known_error": "In our tests on 28 metals, its plasma frequencies missed the measured ones by 13% in the median and were mostly too high, most of all in the magnets Fe and FeSn, at 1.7 and 2.6 times the measured."}, "notes": ["BoltzTraP2 interpolated the bands from 242 irreducible k-points. The sums over the Fermi surface are at 300 K, without spin–orbit coupling. The plasma frequency is Drude's, unscreened. All electrons are taken to have one mean free path λ, which isn't calculated. Correlations that make electrons heavier are left out.", "These are the figures of the magnetic order that is given, and can change much with that order."], "caution": "The crystal's structure or ground state is in some doubt; see the notes after the results.", "structure": {"cell": {"a": 5.592, "c": 10.31}, "sites": [["Ag", "2a", 0, 0, 0], ["Ag", "2c", 0, 0.5, 0.25], ["Cu", "2b", 0, 0, 0.5], ["Si", "2d", 0, 0.5, 0.75], ["S", "8g", 0.201, 0.2626, 0.6296]], "relaxed_in": "r²SCAN", "starting_structure": "a calculated one from the Alexandria database"}, "values": {"plasma_frequency_eV": 1.61, "rms_fermi_velocity_1e5_m_per_s": 1.77, "resistivity_times_mean_free_path_1e-16_ohm_m2": 38.3, "lowest_plasma_frequency_eV": 1.52, "highest_plasma_frequency_eV": 1.65, "resistivity_times_mean_free_path_along_best_axis_1e-16_ohm_m2": 35.3, "resistivity_times_mean_free_path_along_worst_axis_1e-16_ohm_m2": 46.0, "spin_polarisation_of_current_percent": -76}, "ground_state": {"method": "r²SCAN", "program": "dft", "energy_above_hull_meV_per_atom": 17, "magnetic_order": "ferromagnetic"}, "notes_on_the_results": {"notes": ["The plasma frequency is 1.65 eV in the ab plane and 1.52 along c, with a root mean square of 1.61.", "The resistivity times λ is 35.3 × 10⁻¹⁶ Ω m² in the ab plane and 46.0 along c, with a harmonic mean of 38.3.", "The mean plasma frequency is 0.56 eV for the majority spin and 1.51 eV for the minority spin, which add in squares. In these sums the two spins have 0.17 and 0.46 states per eV and atom, with root-mean-square velocities of 1.18 and 1.95 × 10⁵ m/s. With one relaxation time, the current's spin polarisation is 76%, in favour of the minority spin.", "The remaining notes are on the crystal's structure and ground state.", "DFT often gives a metal weak moments that the real one lacks, so this one's may not be real."]}, "run_times": {"this_property": ["r²SCAN single point with band energies, 3 runs (8 atoms, 600 k-points, spin-polarised): from 19 s (bands at 67 k-points) to 37 s (bands at 320 k-points) on 16 vCPUs (AMD EPYC), summing to 84 s.", "BoltzTraP2, band interpolation and Boltzmann transport, 2 runs (8 atoms): 3 s (6 bands, 67 irreducible k-points) and 3 s (7 bands, 242 irreducible k-points) on 4 vCPUs (AMD EPYC).", "Together these used 23 vCPU-minutes."]}}